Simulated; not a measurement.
{"step": "SiHOC(CH3)(CHC(CH3)(O))* → SiOC(CH3)(CHC(CH3)(O))* + H*", "face": "NiSi₂(111)", "about": "Part of a network of reactions for the thermal atomic layer deposition of NiSi2 on itself. The slab was cut from the crystal at rev-vdW-DF2's lattice (a = 5.437 Å), and is 10.9 Å thick, with its lowest 50% of atoms held and Si outermost. In rev-vdW-DF2 it had the lowest surface energy of 18 endings of 9 low-index faces that aren't polar, each in its smallest cell, at chemical potentials midway between those of the film's equilibria with its two neighbouring solids. In rev-vdW-DF2's tests of this slab with Cl, CO and an adatom, a finer k-mesh than the energies' moved an energy of adsorption by up to 0.02 eV (2.5%), a wider cell (where the site was the same) by 0.009 eV (1.1%), and more held layers by 0.01 eV (1.2%), where the percentages are of those energies' mean size.", "method": "Plane-wave PAW DFT in our DFT code. rev-vdW-DF2 made the structures and vibrations, from starts that learned potentials proposed, and r²SCAN+rVV10, optB88-vdW and RPBE are single points on those structures. optB88-vdW is close kin to rev-vdW-DF2, so their agreement shows little, and RPBE has no dispersion, so it binds large fragments too weakly. A star marks what is adsorbed. Each fragment is alone in its cell on a clean face, where a film that grows is crowded and rough. Energies are electronic, with no zero-point energy unless they say so. The slab is Ni36Si72, with its lowest 54 atoms held, in a cell of 1.15 nm² by 27.5 Å, with a dipole correction. Its k-mesh is 2×2 shifted for structures and 3×3 shifted for energies, which are extrapolated from a Gaussian smearing of 0.2 eV. Each energy had a search for lower electronic states. rev-vdW-DF2's also tested for a magnet, and the other methods have spin only where it found one. Wavenumbers are with the slab held still, so by the reduced mass the stretch of a bond to one of its atoms is too low, by up to about half where that atom is much the lighter. Reactants and products are each at their lowest found, and apart, from runs that aren't among those timed here. Atoms count as bonded within 1.22 times the sum of their covalent radii plus 0.1 Å, and hollows of different stacking aren't told apart.", "search": "The learned potential PET-MAD began 18 scans and 40 guesses with the bonds half made, and refined the lowest, which it also tried at 24 other places. Another learned potential climbed from 32 copies of the lowest tops. DFT tried 2 of the lowest paths, and a lower one may exist. Moves between sites and conformers are taken to be faster than the step. One calculator jumped between all these structures, which is the likely cause of any warning on its trajectory's energy.", "known_errors": ["Against 15 barriers of small molecules on Ru, Rh, Ir and NiAl, derived from measurements (three are those of functionals that match molecular beams, one of them RPBE), the mean absolute error was 0.41 eV (46% of the mean size) in rev-vdW-DF2, 0.50 (55%) in r²SCAN+rVV10, 0.35 (39%) in optB88-vdW and 0.16 (18%) in RPBE. On average rev-vdW-DF2 put the 7 from the gas 0.56 eV (77%) too low, the 5 splittings on the surface 0.29 eV (31%) too low and the 3 recombinations 0.28 eV (22%) too high. In rev-vdW-DF2, 29 differences between them of over 0.2 eV (0.87 on average) were 58% off, and 86% had the right sign. So rev-vdW-DF2 missed our pass mark (0.2 eV and 25%, with differences under 50% off and 85% right in sign). RPBE met it. Trends between faces are barely tested. No measured case had a halogen, a precursor or a large ligand, or was on Mo or a silicide.", "A random 162 steps were searched again on PET-MAD alone, about three times as hard and from another seed. In rev-vdW-DF2 its top was over 0.1 eV lower (about 14% of a typical barrier) in 24, and that much higher in 11. Only 10 of the lower ones were converged saddles that lead to the products, and those were at most 0.5 eV lower.", "As a test of the program alone, VASP made r²SCAN+rVV10 single points on the same structures for 1099 steps of smaller fragments without spin. Its barriers differed from our DFT code's by a mean 0.004 eV (0.6% of their mean size), and by at most 0.03."], "outcome": "The top is a saddle that was converged on DFT's forces, with a negative curvature along its mode. DFT relaxations from its two sides gave the structures before and after it. Those could stop at 0.05 eV/Å, so either may be a shelf and no true minimum.", "top_above_the_reactants_eV": {"rev-vdW-DF2": 0.68, "r²SCAN+rVV10": 0.84, "optB88-vdW": 0.67, "RPBE": 0.71, "range": "0.17 eV, 23% of their mean size (0.17 eV without RPBE)"}, "reaction_energy_eV": {"rev-vdW-DF2": 0.17, "r²SCAN+rVV10": 0.19, "optB88-vdW": 0.13, "RPBE": 0.15, "range": "0.06 eV, 38% of their mean size (0.06 eV without RPBE)", "signs": "agree"}, "rates": {"about": "By transition-state theory, at kT/h over the highest in free energy of the top and the two sides, with no tunnelling, diffusion or count of equivalent paths. Where two fragments meet, a constant is per site, and is to be multiplied by both coverages. The adsorbate's atoms vibrate harmonically on a rigid slab, with imaginary modes and those under 50 cm⁻¹ raised to that, which understates the entropy of what is loosely bound.", "°C": [200, 300, 400], "forward": {"rev-vdW-DF2_zero_point_change_to_the_top_eV": -0.09, "rev-vdW-DF2_prefactor_over_the_top_at_300_°C_per_s": "1.9e+13", "log10_rate_constant_per_s": {"rev-vdW-DF2": [6.8, 8.0, 8.9], "r²SCAN+rVV10": [5.2, 6.7, 7.7], "optB88-vdW": [7.0, 8.1, 8.9], "RPBE": [6.6, 7.8, 8.7], "range": [1.8, 1.4, 1.2], "range_without_RPBE": [1.8, 1.4, 1.2]}}, "backward": {"rev-vdW-DF2_zero_point_change_to_the_top_eV": -0.06, "rev-vdW-DF2_prefactor_over_the_top_at_300_°C_per_s": "1.5e+13", "log10_rate_constant_per_s": {"rev-vdW-DF2": [8.3, 9.2, 9.8], "r²SCAN+rVV10": [6.9, 8.1, 8.9], "optB88-vdW": [8.0, 9.0, 9.6], "RPBE": [7.8, 8.8, 9.5], "range": [1.4, 1.1, 0.9], "range_without_RPBE": [1.4, 1.1, 0.9]}}}, "in_rev-vdW-DF2": {"apart": {"SiHOC(CH3)(CHC(CH3)(O))*": "O to 1 Si; C to 1 Si; Si to 1 Ni and 2 Si", "SiOC(CH3)(CHC(CH3)(O))*": "O to 1 Si; C to 1 Si; Si to 1 Ni and 2 Si", "H*": "H to 1 Si"}, "along_the_path": {"before": {"eV_against_the_top_on_the_structures_mesh": -0.71, "parting_Si15–H16_Å": 1.49, "bonded": "O to 1 Si; C to 1 Si; Si to 1 Ni and 2 Si"}, "top": {"eV_against_the_top_on_the_structures_mesh": 0.0, "parting_Si15–H16_Å": 2.07, "bonded": "O to 1 Si; C to 1 Si; Si to 1 Ni and 2 Si; H to 1 Si"}, "after": {"eV_against_the_top_on_the_structures_mesh": -0.04, "parting_Si15–H16_Å": 2.74, "bonded": "O to 1 Si; C to 1 Si; Si to 1 Ni and 2 Si; H to 1 Si"}}, "at_the_top": {"bonds_to_the_slab_Å": {"O6–Si(s)": [1.7], "C9–Si(s)": [2.02], "Si15–Si(s)": [2.44, 2.83], "Si15–Ni(s)": [2.52], "H16–Si(s)": [1.57]}, "own_bonds_Å": {"C1–C5": 1.49, "C5–O6": 1.38, "C5–C7": 1.35, "C7–C9": 1.5, "C9–C10": 1.53, "C9–O14": 1.44, "O14–Si15": 1.65}, "bader_charge_e": -1.63, "bader_charges_e": {"C1": 0.03, "C5": 0.5, "O6": -1.35, "C7": -0.02, "C9": -0.03, "C10": 0.02, "O14": -1.33, "Si15": 1.03}, "work_function_eV": {"clean": 4.74, "with_it": 4.54}, "d_band_centre_of_the_bonded_atoms_when_clean_eV": -2.67, "largest_move_of_a_slab_atom_Å": 0.14, "wavenumbers_cm-1": "326i 76 85 93 130 138 150 175 220 227 249 280 294 332 345 432 463 506 551 586 628 678 790 881 907 954 1004 1017 1022 1053 1146 1167 1306 1349 1359 1409 1417 1423 1429 1610 1617 2917 2925 2974 2993 3013 3038 3061", "structure_Å": "C1 0.00 0.00 3.11; H2 0.84 -0.34 3.74; H3 -0.16 -0.78 2.35; H4 -0.91 0.08 3.73; C5 0.34 1.30 2.47; O6 1.49 1.26 1.71; C7 -0.38 2.43 2.63; H8 -1.27 2.33 3.26; C9 -0.13 3.81 2.11; C10 -1.10 4.80 2.76; H11 -0.95 4.80 3.85; H12 -0.94 5.82 2.38; H13 -2.15 4.53 2.54; O14 1.20 4.24 2.46; Si15 2.35 5.17 1.72; H16 1.69 7.13 1.64; Si(s) 1.59 0.77 0.09; Si(s) -0.30 3.94 0.11; Ni(s) 1.63 5.11 -0.69; Si(s) 3.62 3.95 0.02; Si(s) 1.60 7.34 0.08"}}, "run_times": ["a search for a fragment's poses with the learned potential PET-MAD (124 atoms): 1,102 s on 16 vCPUs (AMD EPYC).", "a search for a step's saddles with the learned potential PET-MAD (124 atoms): 2,751 s on 16 vCPUs (Intel Xeon).", "rev-vdW-DF2 search for a saddle and its ends in our DFT code, with the learned potential PET-MAD choosing the steps (124 atoms): 686 s on 16 vCPUs (AMD EPYC).", "rev-vdW-DF2 relaxation of a slab in our DFT code (108 atoms): 33 s on 16 vCPUs (AMD EPYC).", "rev-vdW-DF2 single point on a slab in our DFT code, with a search for lower electronic states, 3 runs (108 to 124 atoms): 26 to 305 s each on 16 vCPUs (AMD EPYC).", "r²SCAN+rVV10 single point on a slab in our DFT code, with a search for lower electronic states, 2 runs (108 to 124 atoms): 128 to 313 s each on 16 vCPUs (AMD EPYC, Intel Xeon).", "optB88-vdW single point on a slab in our DFT code, with a search for lower electronic states, 2 runs (108 to 124 atoms): 47 to 120 s each on 16 vCPUs (AMD EPYC).", "RPBE single point on a slab in our DFT code, with a search for lower electronic states, 2 runs (108 to 124 atoms): 45 to 55 s each on 16 vCPUs (AMD EPYC).", "searches for saddles and their ends with a learned potential, and not DFT (124 atoms): 18 s on one shared H100.", "rev-vdW-DF2 force constants of an adsorbate by finite differences in our DFT code, 3 runs (124 atoms): 714 to 1,760 s each on 16 vCPUs (AMD EPYC, Intel Xeon)."]}